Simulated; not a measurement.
{"material": "amorphous HfAl₂O₅", "defect": "interstitial C", "method": "These results are calculated by density functional theory, in the hybrid HSE06 unless a key names another functional. The film is modelled by 6 periodic cells, with no surface, which were chosen from 8 for a low energy and a wide gap. First the learned potential PET-MAD-S 1.6 quenched them from the melt at about 70 K/ps, with springs to keep hot anions from pairing. r²SCAN then aged each by keeping whichever of over 100 local disturbances lowered it, and r²SCAN+rVV10 relaxed it to zero stress. Plain r²SCAN then relaxed its atoms once more. Each site is a random hollow of a cell. The film only relaxes about the defect, and isn't melted or annealed with it, so an impurity that was there during growth may be bonded otherwise. The search can move the defect by a bond or more, and to another place at each charge. Our plane-wave PAW DFT code relaxed each charge at fixed volume and spin, first in r²SCAN (500 eV) from distorted starts and from the neighbouring charges' structures, and then in HSE06 (450 eV) from the best of those, at the k-point (¼, ¼, ¼), with Γ too for the band edges. Spin–orbit coupling and zero-point motion are left out. Charged cells have Kumagai and Oba's correction, and vertical levels that of Gake et al., both in our own code, with the film's dielectric constants from perturbation theory in r²SCAN, at Γ in one to three of its cells.", "known_error": "In our tests, mostly on vacancies, H and main-group guests in oxides and nitrides, a site's thermodynamic level in HSE06 moved by 0.05 eV in VASP at the same structures (root mean square), by 0.2 in a cell four times as large, and by 0.2 with 60% more starts, which moved a mean of six sites by 0.1. Most hardly moved, and a few by 1 eV or more. Those starts moved HSE06's vertical levels by 0.4 eV, and formation energies in both HSE06 and r²SCAN by 0.2, apart from two sites in Si₃N₄. Where we compared them, HSE06's gaps of such cells lay from about 1.5 eV under measured ones (SiO₂ and AlN) to about 1 over (Nb₂O₅), so whether a level near an edge is in a real film's gap isn't settled.", "check_against_measurements": "In HSE06, eleven vertical levels in amorphous oxides were 0.9 eV from measured absorption, photoemission and detrapping energies (root mean square), which misses our bar of 0.6, though an absorption also has the attraction that these leave out. The error in a change was 1.2 eV, against 2.1 for predicting none. HSE06's thermodynamic levels in two silicate glasses failed against redox potentials in melts: under 80% of pairs were in order, and changes were worse than predicting none. A melt compensates each charge and these cells don't, and the errors follow the defect's charge, by about 1 eV for each unit.", "definitions": "A level is the Fermi level at which two relaxed charges are equal in energy, whatever barrier lies between them. A vertical level keeps the atoms of its first charge, and has no attraction between electron and hole. Each method's edges are its own highest filled and lowest empty levels of the same cell with nothing added. They can be tail states, and they and the film's own traps can lie on the miscoordinated atoms that a fast quench leaves. U is the level at which a charge gains an electron less that at which it loses one. It is given only at sites where every carrier is on or beside the defect, and the spin on the C changes in both steps with no bond between anions made or broken, so its mean needn't be the difference of the mean levels. A carrier counts as spread if under about half of it lies in a sphere of 15 atoms' volume. So small a cell can't hold a shallow, hydrogen-like state. A state with no unpaired electron is spin-restricted. Each method has its own state of each charge, which is the lowest that it found, except that one with a spread carrier has to be 0.7 eV lower to count, and one with a carrier trapped elsewhere 0.5 eV. Charges that weren't tried can be lower, as the film itself can trap further carriers. A bond is any contact within 0.45 Å of the covalent radii's sum that no third atom bridges at over 80°. Formation energies have the Fermi level at the method's own valence edge, and exchange atoms with graphite. They leave out what the glass itself gained, where undoing the defect shows a gain. If the C held all the change, its formal valence would be the charge. An atom's spin or share is that in its Voronoi cell.", "charges_tried": ["+4", "+3", "+2", "+1", "0", "−1", "−2", "−3", "−4"], "site": "5 of 6", "place_angstrom": [8.18, 7.19, 2.25], "the_host_cells_atoms_by_number_of_bonds_in_r2scan": {"Al": {"4": 15, "5": 12, "6": 1}, "Hf": {"5": 1, "6": 10, "7": 3}, "O": {"2": 6, "3": 56, "4": 8}}, "structure_before_relaxing_made_from_the_r2scan_host": {"lattice_angstrom": [[10.618, 0.159, -0.004], [0.159, 11.308, 0.23], [-0.005, 0.229, 10.898]], "positions_angstrom": {"Al1": [0.99, 9.96, 5.15], "Al2": [2.52, 11.26, 3.13], "Al3": [4.6, 9.72, 4.42], "Al4": [9.24, 10.96, 9.61], "Al5": [4.25, 2.27, 3.97], "Al6": [3.45, 5.4, 7.94], "Al7": [0.37, 10.29, 1.71], "Al8": [7.95, 9.86, 1.03], "Al9": [1.33, 5.86, 6.26], "Al10": [2.02, 4.98, 10.68], "Al11": [8.77, 0.58, 6.3], "Al12": [4.76, 6.37, 10.6], "Al13": [8.96, 1.45, 0.62], "Al14": [5.3, 5.09, 2.77], "Al15": [1.32, 0.73, 10.4], "Al16": [6.18, 1.04, 2.01], "Al17": [0.28, 8.64, 10.12], "Al18": [4.34, 3.21, 1.13], "Al19": [1.11, 1.17, 5.49], "Al20": [1.08, 3.37, 8.15], "Al21": [9.32, 8.65, 3.55], "Al22": [3.36, 9.65, 9.55], "Al23": [10.14, 5.83, 8.77], "Al24": [3.46, 7.29, 4.1], "Al25": [6.49, 0.38, 4.96], "Al26": [2.28, 7.64, 0.85], "Al27": [2.99, 8.5, 6.92], "Al28": [2.62, 1.19, 8.22], "Hf29": [7.99, 7.47, 10.2], "Hf30": [9.93, 8.75, 7.07], "Hf31": [6.82, 5.94, 7.63], "Hf32": [9.13, 1.92, 3.62], "Hf33": [6.51, 9.34, 7.4], "Hf34": [1.32, 2.82, 2.35], "Hf35": [6.52, 7.05, 4.59], "Hf36": [5.72, 0.67, 9.84], "Hf37": [5.57, 2.73, 7.17], "Hf38": [8.48, 2.88, 8.6], "Hf39": [5.12, 9.12, 1.51], "Hf40": [1.18, 5.87, 3.1], "Hf41": [9.1, 4.32, 5.71], "Hf42": [8.8, 5.41, 2.33], "O43": [9.84, 7.03, 2.91], "O44": [-0.4, 8.75, 5.03], "O45": [10.76, 5.18, 5.09], "O46": [4.16, 9.29, 8.01], "O47": [4.97, 4.94, 0.99], "O48": [6.89, 5.74, 3.03], "O49": [3.45, 5.52, 9.72], "O50": [10.42, 11.64, 10.9], "O51": [6.49, 10.65, 1.79], "O52": [8.18, 5.79, 0.59], "O53": [8.33, 10.14, 6.82], "O54": [2.52, 7.51, 2.63], "O55": [5.89, 7.5, 6.52], "O56": [1.64, 2.17, 9.41], "O57": [6.76, 1.24, 6.45], "O58": [10.59, 6.75, 7.27], "O59": [5.05, 4.78, 7.62], "O60": [10.23, 1.65, 1.87], "O61": [4.64, 5.96, 4.13], "O62": [2.31, 4.28, 3.22], "O63": [3.49, 8.68, 5.24], "O64": [6.07, 6.77, 9.51], "O65": [2.81, 6.82, 7.22], "O66": [4.97, 3.37, 2.82], "O67": [10.62, 11.42, 5.97], "O68": [7.7, 8.43, 4.06], "O69": [5.77, 10.23, 5.6], "O70": [8.99, 0.97, 8.14], "O71": [7.84, 5.96, 5.76], "O72": [7.95, 7.96, 8.06], "O73": [8.13, 0.37, 4.42], "O74": [9.1, 2.97, 10.39], "O75": [4.14, 7.57, 0.55], "O76": [10.39, 9.83, 8.73], "O77": [0.83, 8.78, 0.91], "O78": [2.26, -0.05, 4.84], "O79": [2.14, 8.4, 9.92], "O80": [8.38, 5.52, 8.87], "O81": [8.55, 3.84, 3.77], "O82": [9.14, 2.3, 5.74], "O83": [1.06, 10.2, 3.36], "O84": [5.16, 8.28, 3.45], "O85": [6.88, 8.38, 0.8], "O86": [0.81, 4.68, 9.48], "O87": [9.29, 9.92, 2.24], "O88": [1.63, 1.9, 6.98], "O89": [1.64, 6.0, 0.91], "O90": [4.33, 1.43, 8.38], "O91": [7.76, 1.75, 1.97], "O92": [5.18, 1.71, 0.68], "O93": [10.57, 4.48, 2.12], "O94": [4.48, 10.43, 10.74], "O95": [1.75, 0.12, 1.15], "O96": [4.0, 10.35, 2.89], "O97": [7.82, 0.41, 10.65], "O98": [10.08, 7.26, 9.83], "O99": [0.55, 2.11, 4.11], "O100": [2.31, 11.07, 9.36], "O101": [10.04, 3.94, 7.63], "O102": [2.12, 4.47, 7.22], "O103": [8.93, 9.39, 10.57], "O104": [7.35, 3.9, 7.08], "O105": [2.63, 3.32, 0.68], "O106": [5.53, 1.03, 3.66], "O107": [4.38, 2.61, 5.63], "O108": [2.01, 6.57, 4.81], "O109": [2.95, 1.66, 2.95], "O110": [6.58, 10.49, 9.0], "O111": [6.56, 2.34, 9.05], "O112": [1.36, 9.09, 6.71], "C113": [8.18, 7.19, 2.25]}}, "gap_in_hse06_ev": 5.74, "gap_in_r2scan_ev": 4.64, "levels": [{"charges": "+4/+3", "above_valence_edge_in_hse06_ev": 3.46, "below_conduction_edge_in_hse06_ev": 2.28, "above_valence_edge_in_r2scan_ev": 2.32}, {"charges": "+3/+2", "above_valence_edge_in_hse06_ev": 1.34, "below_conduction_edge_in_hse06_ev": 4.4, "above_valence_edge_in_r2scan_ev": 0.62}, {"charges": "+2/+1", "above_valence_edge_in_hse06_ev": 3.96, "below_conduction_edge_in_hse06_ev": 1.78, "above_valence_edge_in_r2scan_ev": 3.07}, {"charges": "+1/0", "above_valence_edge_in_hse06_ev": 3.9, "below_conduction_edge_in_hse06_ev": 1.84, "above_valence_edge_in_r2scan_ev": 2.95, "notes_on_hse06": ["Here neither charge is the lowest anywhere in the gap."]}, {"charges": "0/−1", "above_valence_edge_in_hse06_ev": 3.7, "below_conduction_edge_in_hse06_ev": 2.04, "above_valence_edge_in_r2scan_ev": 2.84}, {"charges": "−1/−2", "above_valence_edge_in_hse06_ev": 4.39, "below_conduction_edge_in_hse06_ev": 1.35, "above_valence_edge_in_r2scan_ev": 3.54}, {"charges": "−2/−3", "above_valence_edge_in_hse06_ev": 4.87, "below_conduction_edge_in_hse06_ev": 0.87, "above_valence_edge_in_r2scan_ev": 3.84}, {"charges": "−3/−4", "above_valence_edge_in_hse06_ev": 4.42, "below_conduction_edge_in_hse06_ev": 1.32, "above_valence_edge_in_r2scan_ev": 3.63}, {"charges": "+4/+2", "above_valence_edge_in_hse06_ev": 2.4, "below_conduction_edge_in_hse06_ev": 3.34, "above_valence_edge_in_r2scan_ev": 1.47}, {"charges": "+2/0", "above_valence_edge_in_hse06_ev": 3.93, "below_conduction_edge_in_hse06_ev": 1.81, "above_valence_edge_in_r2scan_ev": 3.01}, {"charges": "+1/−1", "above_valence_edge_in_hse06_ev": 3.8, "below_conduction_edge_in_hse06_ev": 1.94, "above_valence_edge_in_r2scan_ev": 2.89}, {"charges": "−2/−4", "above_valence_edge_in_hse06_ev": 4.65, "below_conduction_edge_in_hse06_ev": 1.09, "above_valence_edge_in_r2scan_ev": 3.74}, {"charges": "+2/−1", "above_valence_edge_in_hse06_ev": 3.85, "below_conduction_edge_in_hse06_ev": 1.89, "above_valence_edge_in_r2scan_ev": 2.95}], "vertical_levels": [{"from_charge": "+3", "to_charge": "+4", "above_valence_edge_in_hse06_ev": -1.06, "below_conduction_edge_in_hse06_ev": 6.8, "notes_on_hse06": ["Here it lies within the valence band."]}, {"from_charge": "+3", "to_charge": "+2", "above_valence_edge_in_hse06_ev": 3.72, "below_conduction_edge_in_hse06_ev": 2.02}, {"from_charge": "+2", "to_charge": "+3", "above_valence_edge_in_hse06_ev": -0.62, "below_conduction_edge_in_hse06_ev": 6.36, "notes_on_hse06": ["Here it lies within the valence band."]}, {"from_charge": "+2", "to_charge": "+1", "above_valence_edge_in_hse06_ev": 5.42, "below_conduction_edge_in_hse06_ev": 0.32}, {"from_charge": "+1", "to_charge": "+2", "above_valence_edge_in_hse06_ev": 1.94, "below_conduction_edge_in_hse06_ev": 3.8}, {"from_charge": "+1", "to_charge": "0", "above_valence_edge_in_hse06_ev": 5.18, "below_conduction_edge_in_hse06_ev": 0.56}, {"from_charge": "0", "to_charge": "+1", "above_valence_edge_in_hse06_ev": 1.18, "below_conduction_edge_in_hse06_ev": 4.56}, {"from_charge": "0", "to_charge": "−1", "above_valence_edge_in_hse06_ev": 4.99, "below_conduction_edge_in_hse06_ev": 0.75}, {"from_charge": "−1", "to_charge": "0", "above_valence_edge_in_hse06_ev": 2.36, "below_conduction_edge_in_hse06_ev": 3.38}, {"from_charge": "−1", "to_charge": "−2", "above_valence_edge_in_hse06_ev": 5.85, "below_conduction_edge_in_hse06_ev": -0.11, "notes_on_hse06": ["Here it lies within the conduction band."]}, {"from_charge": "−2", "to_charge": "−1", "above_valence_edge_in_hse06_ev": 2.54, "below_conduction_edge_in_hse06_ev": 3.2}, {"from_charge": "−3", "to_charge": "−2", "above_valence_edge_in_hse06_ev": 2.35, "below_conduction_edge_in_hse06_ev": 3.39}, {"from_charge": "−3", "to_charge": "−4", "above_valence_edge_in_hse06_ev": 5.82, "below_conduction_edge_in_hse06_ev": -0.08, "notes_on_hse06": ["Here it lies within the conduction band."]}, {"from_charge": "−4", "to_charge": "−3", "above_valence_edge_in_hse06_ev": 3.07, "below_conduction_edge_in_hse06_ev": 2.67}], "u_by_charge_in_hse06_ev": {"+3": -2.12, "+2": 2.62, "+1": -0.06, "0": -0.2, "−1": 0.69, "−2": 0.48, "−3": -0.46}, "states_in_hse06": [{"charge": "+4", "unpaired_electrons": 0, "lowest_of_the_charges_tried_at_fermi_levels": "below 2.40 eV", "formation_energy_in_r2scan_ev": -4.14, "correction_included_in_hse06_ev": 2.31, "bonds_of_the_added_C": "O at 1.23, O at 1.26, O at 1.35 Å", "unpaired_electrons_tried_in_either_method": [0], "starts": {"HSE06": 1, "r²SCAN": 13}, "largest_force_ev_per_angstrom": 0.027, "relaxed_positions_of_atoms_that_moved_over_0.15_angstrom": {"Al2": [2.73, 11.32, 3.13], "Al3": [4.79, 9.57, 4.41], "Al4": [9.33, 11.12, 9.6], "Al7": [0.23, 10.25, 1.76], "Al8": [7.82, 10.0, 0.75], "Al11": [8.75, 0.63, 6.55], "Al14": [5.39, 5.11, 2.61], "Al21": [8.94, 10.09, 3.68], "Al24": [3.37, 7.15, 4.16], "Hf30": [9.93, 8.61, 7.46], "Hf35": [6.68, 6.93, 4.37], "Hf38": [8.39, 3.17, 8.81], "Hf42": [8.61, 4.4, 1.67], "O43": [9.88, 6.97, 3.49], "O44": [-0.48, 8.11, 5.29], "O45": [10.84, 4.96, 5.14], "O48": [7.05, 5.57, 2.83], "O51": [6.37, 10.81, 1.5], "O52": [8.54, 6.01, 0.64], "O55": [6.06, 7.51, 6.3], "O60": [10.18, 1.85, 1.84], "O61": [4.8, 6.13, 3.92], "O63": [3.64, 8.56, 5.19], "O68": [8.34, 8.42, 4.04], "O70": [9.04, 1.2, 8.25], "O73": [8.02, 0.13, 4.22], "O74": [8.74, 3.31, 10.82], "O76": [10.53, 9.99, 8.79], "O77": [0.69, 8.74, 1.03], "O78": [2.03, -0.18, 4.61], "O83": [0.12, 9.97, 3.61], "O84": [5.81, 8.53, 3.4], "O87": [9.01, 10.45, 1.98], "O95": [1.61, -0.02, 1.38], "O96": [4.02, 10.2, 2.94], "O97": [7.82, 0.56, 10.5], "O98": [10.07, 7.49, 9.49], "C113": [9.51, 7.81, 4.3]}}, {"charge": "+3", "unpaired_electrons": 1, "carriers": "on or beside the defect", "formation_energy_in_r2scan_ev": -1.82, "correction_included_in_hse06_ev": 1.54, "bonds_of_the_added_C": "O at 1.20, O at 1.27 Å", "atoms_with_most_spin": [{"atom": "C113", "spin": 0.61}, {"atom": "O43", "spin": 0.19, "from_the_added_atom_angstrom": 1.2, "bonds": "C at 1.20, Hf at 2.29 Å"}], "unpaired_electrons_tried_in_either_method": [1], "starts": {"HSE06": 2, "r²SCAN": 27}, "largest_force_ev_per_angstrom": 0.014, "relaxed_positions_of_atoms_that_moved_over_0.15_angstrom": {"Al2": [2.58, 11.15, 3.29], "Al3": [4.8, 9.62, 4.45], "Al11": [8.75, 0.65, 6.61], "Al12": [4.74, 6.37, 10.42], "Al14": [5.28, 5.05, 2.59], "Al21": [8.95, 9.77, 3.91], "Al22": [3.44, 9.5, 9.61], "Al24": [3.36, 7.31, 3.95], "Hf32": [9.16, 1.73, 3.72], "Hf34": [1.35, 2.48, 2.22], "Hf35": [6.54, 6.83, 4.42], "Hf38": [8.43, 3.16, 8.81], "Hf40": [0.98, 5.41, 3.1], "Hf42": [8.49, 4.24, 1.7], "O43": [10.25, 7.38, 2.74], "O44": [-0.63, 8.95, 5.13], "O47": [4.95, 4.94, 0.83], "O48": [6.94, 5.41, 2.9], "O52": [8.38, 5.88, 0.71], "O54": [3.25, 7.99, 2.34], "O55": [6.05, 7.47, 6.34], "O61": [4.67, 6.09, 3.88], "O62": [2.23, 4.01, 3.2], "O63": [3.61, 8.58, 5.16], "O65": [2.83, 6.75, 6.98], "O66": [4.85, 3.38, 2.72], "O68": [8.27, 7.97, 3.61], "O70": [9.01, 1.17, 8.32], "O73": [8.02, -0.02, 4.21], "O74": [8.78, 3.22, 10.82], "O75": [4.17, 7.7, 0.11], "O81": [8.67, 3.66, 3.72], "O82": [8.99, 2.19, 5.69], "O84": [5.8, 8.5, 3.52], "O87": [9.2, 10.18, 2.21], "O89": [1.78, 6.02, 1.07], "O91": [7.71, 1.88, 2.01], "O93": [10.5, 4.26, 1.95], "O95": [1.72, 0.27, 1.24], "O96": [4.1, 10.35, 3.02], "O101": [10.04, 3.8, 7.57], "O108": [1.9, 6.58, 4.51], "O109": [2.95, 1.55, 3.07], "C113": [9.16, 7.16, 3.19]}}, {"charge": "+2", "unpaired_electrons": 0, "carriers": "on or beside the defect", "lowest_of_the_charges_tried_at_fermi_levels": "above 2.40 eV and below 3.85 eV", "formation_energy_in_r2scan_ev": -1.2, "correction_included_in_hse06_ev": 0.64, "bonds_of_the_added_C": "O at 1.24, O at 1.33, Hf at 2.31 Å", "other_minima": [{"uncorrected_energy_over_this_in_hse06_ev": 0.07, "unpaired_electrons": 0}], "unpaired_electrons_tried_in_either_method": [0, 2], "starts": {"HSE06": 2, "r²SCAN": 38}, "largest_force_ev_per_angstrom": 0.011, "relaxed_positions_of_atoms_that_moved_over_0.15_angstrom": {"Al1": [0.86, 9.94, 5.25], "Al2": [2.68, 11.27, 3.21], "Al3": [4.86, 9.58, 4.42], "Al11": [8.77, 0.65, 6.59], "Al12": [4.73, 6.38, 10.41], "Al13": [8.91, 1.27, 0.73], "Al14": [5.26, 5.08, 2.56], "Al17": [0.19, 8.71, 10.23], "Al21": [9.3, 10.01, 3.77], "Al24": [3.34, 7.32, 3.94], "Hf32": [9.2, 1.77, 3.66], "Hf35": [6.62, 6.78, 4.37], "Hf38": [8.43, 3.12, 8.83], "Hf40": [0.77, 5.63, 3.14], "Hf42": [8.52, 4.21, 1.66], "O43": [9.51, 6.81, 2.98], "O44": [-0.73, 8.9, 5.18], "O47": [4.94, 4.93, 0.8], "O48": [6.92, 5.33, 2.91], "O53": [8.3, 10.22, 6.99], "O54": [3.2, 8.09, 2.36], "O55": [6.08, 7.47, 6.34], "O60": [10.21, 1.87, 1.85], "O61": [4.64, 6.13, 3.81], "O62": [2.09, 4.25, 3.28], "O63": [3.65, 8.58, 5.15], "O65": [2.85, 6.73, 6.95], "O66": [4.81, 3.42, 2.71], "O68": [8.56, 8.73, 2.77], "O70": [9.03, 1.17, 8.29], "O71": [7.87, 5.83, 5.68], "O73": [8.13, 0.04, 4.22], "O74": [8.77, 3.17, 10.81], "O75": [4.14, 7.68, 0.14], "O77": [0.76, 8.81, 1.04], "O78": [2.11, -0.19, 4.75], "O79": [2.0, 8.48, 9.97], "O81": [8.75, 3.7, 3.72], "O82": [9.04, 2.18, 5.65], "O83": [0.48, 10.22, 3.47], "O84": [5.85, 8.48, 3.47], "O87": [9.19, 10.87, 2.02], "O89": [1.74, 6.09, 1.08], "O91": [7.7, 1.96, 2.02], "O93": [10.5, 4.43, 1.86], "O96": [4.16, 10.39, 3.03], "O101": [10.05, 3.77, 7.59], "O103": [8.97, 9.44, 10.7], "O106": [5.65, 1.13, 3.69], "O108": [1.8, 6.74, 4.51], "C113": [8.52, 7.49, 3.25]}}, {"charge": "+1", "unpaired_electrons": 1, "carriers": "on or beside the defect", "formation_energy_in_r2scan_ev": 1.87, "correction_included_in_hse06_ev": 0.27, "bonds_of_the_added_C": "O at 1.36, O at 1.36, Hf at 2.24 Å", "atoms_with_most_spin": [{"atom": "C113", "spin": 0.54}, {"atom": "O43", "spin": 0.11, "from_the_added_atom_angstrom": 1.4, "bonds": "C at 1.36, Al at 1.84, Hf at 2.18 Å"}], "other_minima": [{"uncorrected_energy_over_this_in_hse06_ev": 0.22, "unpaired_electrons": 1}, {"uncorrected_energy_over_this_in_hse06_ev": 1.18, "unpaired_electrons": 1}], "unpaired_electrons_tried_in_either_method": [1], "starts": {"HSE06": 3, "r²SCAN": 44}, "largest_force_ev_per_angstrom": 0.049, "relaxed_positions_of_atoms_that_moved_over_0.15_angstrom": {"Al2": [2.55, 11.14, 3.25], "Al3": [4.82, 9.66, 4.45], "Al7": [0.29, 10.53, 1.68], "Al12": [4.75, 6.42, 10.44], "Al21": [9.83, 8.96, 3.42], "Al22": [3.41, 9.46, 9.62], "Al24": [3.35, 7.32, 3.98], "Hf32": [9.09, 1.77, 3.67], "Hf34": [1.35, 2.51, 2.23], "Hf35": [6.66, 6.97, 4.41], "Hf38": [8.45, 3.02, 8.75], "Hf40": [0.89, 5.42, 3.21], "Hf42": [8.56, 4.79, 1.99], "O43": [10.45, 7.41, 2.66], "O44": [-0.55, 8.81, 5.14], "O48": [6.89, 5.5, 2.98], "O51": [6.39, 10.74, 1.61], "O52": [7.9, 5.69, 0.44], "O54": [3.25, 7.99, 2.36], "O55": [6.07, 7.54, 6.34], "O60": [10.15, 1.28, 1.91], "O61": [4.71, 6.19, 3.93], "O62": [2.2, 4.01, 3.24], "O63": [3.64, 8.6, 5.16], "O65": [2.87, 6.74, 7.01], "O66": [4.83, 3.44, 2.76], "O68": [8.45, 7.6, 3.47], "O69": [5.74, 10.35, 5.75], "O74": [9.01, 3.1, 10.61], "O75": [4.15, 7.74, 0.11], "O77": [0.88, 8.97, 0.91], "O78": [2.12, -0.13, 4.85], "O81": [8.55, 3.69, 3.82], "O83": [0.88, 10.03, 3.38], "O84": [5.89, 8.61, 3.5], "O87": [9.2, 10.06, 2.19], "O89": [1.78, 6.02, 1.1], "O93": [10.52, 4.18, 1.97], "O95": [1.75, 0.25, 1.24], "O96": [4.08, 10.34, 3.02], "O99": [0.51, 1.94, 4.04], "O108": [1.92, 6.57, 4.57], "C113": [9.29, 6.72, 2.85]}}, {"charge": "0", "unpaired_electrons": 0, "carriers": "on or beside the defect", "formation_energy_in_r2scan_ev": 4.82, "bonds_of_the_added_C": "O at 1.27, Al at 2.10, Hf at 2.61 Å", "other_minima": [{"uncorrected_energy_over_this_in_hse06_ev": 0.23, "unpaired_electrons": 2}], "unpaired_electrons_tried_in_either_method": [0, 2], "starts": {"HSE06": 3, "r²SCAN": 39}, "largest_force_ev_per_angstrom": 0.025, "relaxed_positions_of_atoms_that_moved_over_0.15_angstrom": {"Al11": [8.8, 0.65, 6.49], "Al21": [8.74, 9.55, 4.08], "Al24": [3.34, 7.25, 4.18], "Hf33": [6.61, 9.27, 7.2], "Hf38": [8.47, 3.05, 8.75], "Hf42": [8.69, 5.44, 2.47], "O43": [9.94, 7.15, 2.87], "O44": [-0.51, 8.97, 5.13], "O48": [6.77, 5.6, 3.08], "O51": [6.43, 10.73, 1.61], "O52": [8.23, 5.89, 0.69], "O53": [8.47, 10.25, 7.09], "O68": [7.53, 8.77, 5.2], "O69": [5.6, 10.41, 5.68], "O70": [9.09, 1.13, 8.22], "O73": [8.09, 0.05, 4.29], "O82": [9.01, 2.21, 5.62], "O84": [5.6, 8.48, 3.39], "O87": [9.17, 10.2, 2.28], "O101": [10.05, 3.81, 7.55], "O108": [1.86, 6.61, 4.8], "O110": [6.51, 10.45, 8.85], "C113": [8.83, 7.6, 3.3]}}, {"charge": "−1", "unpaired_electrons": 1, "carriers": "on or beside the defect", "lowest_of_the_charges_tried_at_fermi_levels": "above 3.85 eV and below 4.39 eV", "formation_energy_in_r2scan_ev": 7.66, "correction_included_in_hse06_ev": 0.03, "bonds_of_the_added_C": "O at 1.38, Al at 2.06, Hf at 2.24, Hf at 2.38 Å", "atoms_with_most_spin": [{"atom": "C113", "spin": 0.67}, {"atom": "O43", "spin": 0.13, "from_the_added_atom_angstrom": 1.4, "bonds": "C at 1.38, Hf at 2.09, Hf at 2.10 Å"}], "other_minima": [{"uncorrected_energy_over_this_in_hse06_ev": 0.22, "unpaired_electrons": 1}], "unpaired_electrons_tried_in_either_method": [1, 3], "starts": {"HSE06": 2, "r²SCAN": 35}, "largest_force_ev_per_angstrom": 0.033, "relaxed_positions_of_atoms_that_moved_over_0.15_angstrom": {"Al11": [8.8, 0.64, 6.49], "Al14": [5.15, 5.09, 2.81], "Al21": [8.74, 9.47, 4.05], "Al24": [3.34, 7.22, 4.18], "Hf33": [6.61, 9.25, 7.18], "Hf35": [6.73, 7.07, 4.53], "Hf38": [8.46, 3.05, 8.74], "Hf42": [8.69, 5.48, 2.43], "O44": [-0.51, 8.98, 5.13], "O48": [6.77, 5.55, 3.06], "O51": [6.44, 10.72, 1.61], "O53": [8.48, 10.26, 7.14], "O61": [4.67, 6.12, 4.13], "O68": [7.51, 8.83, 5.26], "O69": [5.57, 10.43, 5.68], "O70": [9.1, 1.13, 8.22], "O73": [8.1, 0.04, 4.29], "O82": [9.01, 2.2, 5.62], "O84": [5.62, 8.5, 3.38], "O87": [9.18, 10.21, 2.27], "O101": [10.05, 3.79, 7.55], "O108": [1.86, 6.61, 4.81], "O110": [6.49, 10.46, 8.84], "C113": [8.71, 7.55, 3.29]}}, {"charge": "−2", "unpaired_electrons": 0, "carriers": "on or beside the defect", "lowest_of_the_charges_tried_at_fermi_levels": "above 4.39 eV and below 4.65 eV", "formation_energy_in_r2scan_ev": 11.2, "correction_included_in_hse06_ev": 0.3, "bonds_of_the_added_C": "O at 1.51, Al at 2.11, Al at 2.13, Hf at 2.23, Hf at 2.42 Å", "other_minima": [{"uncorrected_energy_over_this_in_hse06_ev": 0.11, "unpaired_electrons": 0}], "unpaired_electrons_tried_in_either_method": [0, 2], "starts": {"HSE06": 2, "r²SCAN": 33}, "largest_force_ev_per_angstrom": 0.037, "relaxed_positions_of_atoms_that_moved_over_0.15_angstrom": {"Al4": [9.12, 11.01, 9.69], "Al8": [8.11, 9.19, 1.5], "Al11": [8.82, 0.65, 6.45], "Al14": [5.15, 5.08, 2.8], "Al16": [6.29, 0.87, 1.9], "Al17": [0.18, 8.67, 10.25], "Al21": [8.77, 9.5, 4.12], "Hf33": [6.62, 9.28, 7.16], "Hf34": [1.31, 2.97, 2.42], "Hf35": [6.73, 7.12, 4.47], "Hf36": [5.81, 0.62, 9.72], "Hf38": [8.44, 3.0, 8.72], "Hf40": [1.07, 5.98, 3.04], "Hf42": [8.66, 5.59, 2.37], "O43": [9.92, 7.16, 2.96], "O44": [-0.48, 8.96, 5.17], "O48": [6.77, 5.56, 3.05], "O51": [6.66, 10.45, 1.79], "O53": [8.48, 10.26, 7.06], "O60": [10.3, 1.79, 1.87], "O62": [2.33, 4.43, 3.23], "O68": [7.49, 8.88, 5.23], "O69": [5.55, 10.45, 5.68], "O70": [9.04, 1.1, 8.22], "O73": [8.14, 0.09, 4.35], "O76": [10.34, 9.88, 8.87], "O77": [0.74, 8.72, 1.03], "O82": [9.05, 2.24, 5.63], "O84": [5.5, 8.45, 3.4], "O85": [6.73, 8.19, 0.67], "O87": [9.29, 10.28, 2.41], "O97": [7.74, 0.63, 10.5], "O103": [8.89, 9.37, 10.75], "O108": [1.86, 6.67, 4.82], "O110": [6.58, 10.49, 8.82], "C113": [8.53, 7.73, 2.97]}}, {"charge": "−3", "unpaired_electrons": 1, "carriers": "on or beside the defect", "formation_energy_in_r2scan_ev": 15.04, "correction_included_in_hse06_ev": 0.78, "bonds_of_the_added_C": "Al at 2.02, Al at 2.08, Hf at 2.21, Hf at 2.40, Hf at 2.77 Å", "atoms_with_most_spin": [{"atom": "C113", "spin": 0.71}], "unpaired_electrons_tried_in_either_method": [1], "starts": {"HSE06": 2, "r²SCAN": 25}, "largest_force_ev_per_angstrom": 0.023, "relaxed_positions_of_atoms_that_moved_over_0.15_angstrom": {"Al1": [1.07, 9.72, 5.15], "Al2": [2.64, 11.39, 2.83], "Al3": [4.31, 10.13, 4.53], "Al5": [4.14, 2.0, 3.98], "Al7": [0.41, 10.18, 1.88], "Al8": [8.0, 9.41, 1.35], "Al11": [9.08, 0.58, 6.25], "Al14": [5.1, 4.98, 2.86], "Al18": [4.15, 3.0, 1.31], "Al19": [1.42, 1.22, 5.34], "Al21": [8.98, 8.62, 3.79], "Al24": [3.39, 7.5, 4.16], "Hf33": [6.69, 9.3, 7.06], "Hf34": [1.24, 3.04, 2.26], "Hf36": [5.79, 0.51, 9.76], "Hf39": [5.32, 8.97, 1.71], "Hf42": [8.63, 5.62, 2.48], "O43": [9.86, 7.06, 3.19], "O46": [4.01, 9.34, 8.01], "O47": [4.82, 4.82, 1.07], "O48": [6.74, 5.43, 3.21], "O51": [6.62, 10.6, 1.65], "O53": [8.56, 10.26, 6.88], "O57": [6.81, 1.39, 6.37], "O60": [10.29, 1.8, 1.78], "O61": [4.52, 6.11, 4.06], "O63": [3.0, 9.09, 5.23], "O64": [6.05, 6.58, 9.52], "O66": [4.85, 3.29, 2.96], "O67": [11.0, 11.43, 5.85], "O68": [7.7, 8.62, 5.14], "O69": [5.65, 10.44, 5.65], "O70": [9.15, 0.98, 8.09], "O75": [4.19, 7.5, 0.71], "O78": [2.96, 0.47, 4.57], "O82": [9.34, 2.28, 5.68], "O83": [1.27, 10.37, 3.46], "O84": [4.93, 8.5, 3.86], "O85": [6.71, 8.42, 0.29], "O87": [9.37, 9.97, 2.46], "O93": [10.49, 4.69, 2.15], "O95": [1.69, -0.03, 1.02], "O96": [4.07, 10.41, 2.76], "O97": [7.79, 0.58, 10.41], "O99": [0.72, 2.09, 3.99], "O103": [8.98, 9.36, 10.75], "O109": [3.02, 1.8, 2.49], "O110": [6.6, 10.5, 8.7], "O112": [1.23, 9.03, 6.88], "C113": [7.32, 8.05, 2.68]}}, {"charge": "−4", "unpaired_electrons": 0, "carriers": "on or beside the defect", "lowest_of_the_charges_tried_at_fermi_levels": "above 4.65 eV", "formation_energy_in_r2scan_ev": 18.68, "correction_included_in_hse06_ev": 1.54, "bonds_of_the_added_C": "Al at 1.99, Al at 2.03, Hf at 2.13, Hf at 2.41, Hf at 2.48 Å", "other_minima": [{"uncorrected_energy_over_this_in_hse06_ev": 0.07, "unpaired_electrons": 0}], "unpaired_electrons_tried_in_either_method": [0], "starts": {"HSE06": 2, "r²SCAN": 30}, "largest_force_ev_per_angstrom": 0.018, "relaxed_positions_of_atoms_that_moved_over_0.15_angstrom": {"Al1": [1.09, 9.74, 5.14], "Al2": [2.65, 11.35, 2.75], "Al3": [4.33, 10.14, 4.52], "Al4": [8.85, 10.86, 9.54], "Al5": [4.14, 1.96, 3.97], "Al7": [0.37, 10.19, 1.84], "Al8": [8.04, 9.27, 1.44], "Al11": [9.11, 0.59, 6.27], "Al14": [5.12, 4.94, 2.87], "Al15": [1.12, 0.64, 10.28], "Al16": [6.28, 0.88, 1.93], "Al17": [0.13, 8.65, 10.25], "Al18": [4.16, 2.95, 1.31], "Al19": [1.45, 1.23, 5.33], "Al21": [8.98, 8.57, 3.84], "Al24": [3.41, 7.49, 4.15], "Hf33": [6.76, 9.26, 7.06], "Hf34": [1.23, 3.06, 2.25], "Hf36": [5.79, 0.54, 9.76], "Hf39": [5.39, 8.86, 1.77], "Hf42": [8.54, 5.71, 2.45], "O43": [9.92, 7.04, 3.24], "O45": [10.84, 5.11, 5.19], "O47": [4.84, 4.8, 1.07], "O48": [6.75, 5.31, 3.3], "O50": [10.27, 11.59, 10.93], "O51": [6.66, 10.49, 1.78], "O53": [8.59, 10.28, 6.86], "O54": [2.47, 7.65, 2.68], "O60": [10.3, 1.76, 1.79], "O61": [4.53, 6.11, 4.02], "O63": [3.01, 9.09, 5.23], "O64": [6.05, 6.55, 9.51], "O66": [4.85, 3.24, 2.94], "O67": [11.03, 11.44, 5.84], "O68": [7.79, 8.55, 5.34], "O69": [5.68, 10.41, 5.67], "O75": [4.18, 7.49, 0.7], "O76": [10.19, 9.76, 8.82], "O78": [2.99, 0.46, 4.58], "O81": [8.71, 3.83, 3.78], "O82": [9.35, 2.28, 5.69], "O83": [1.28, 10.39, 3.43], "O84": [4.97, 8.49, 3.9], "O85": [6.65, 8.37, 0.28], "O87": [9.38, 9.93, 2.5], "O91": [7.85, 1.63, 1.99], "O93": [10.51, 4.7, 2.13], "O95": [1.7, -0.08, 0.95], "O96": [4.07, 10.35, 2.74], "O97": [7.72, 0.62, 10.49], "O99": [0.74, 2.11, 4.0], "O103": [8.93, 9.3, 10.78], "O106": [5.6, 0.91, 3.58], "O109": [3.03, 1.75, 2.46], "O110": [6.96, 10.51, 8.83], "O112": [1.23, 9.05, 6.89], "C113": [7.45, 7.85, 2.71]}}]}